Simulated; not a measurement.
{"formula": "K4Ce3ThSe8", "space_group": "R-3m", "property": "band gap", "method": {"name": "HSE06, without phonons or spin–orbit coupling", "program": "dft", "known_error": "In our tests HSE06 left no gap in two magnets that are measured to have one of about 1 eV or more."}, "notes": ["The calculation keeps the crystal's symmetry, so it could miss a gap that needs orbitals or charges to order, or atoms to pair.", "The remaining notes are on the crystal's structure and ground state.", "r²SCAN leaves the 4f electron of trivalent Ce at the Fermi level, which can make an insulator a metal. A partly filled 4f shell has several states in r²SCAN, and a calculation can end in one that is up to 0.1 eV per atom above the lowest.", "r²SCAN+rVV10 can give a metal moments that are too large, or that the real one lacks, and can choose the wrong order."], "caution": "The crystal's structure or ground state is in some doubt; see the notes after the results.", "structure": {"cell": {"a": 8.69, "c": 22.66}, "sites": [["K", "3a", 0, 0, 0], ["K", "9e", 0.5, 0, 0], ["Ce", "9d", 0.5, 0, 0.5], ["Th", "3b", 0, 0, 0.5], ["Se", "6c", 0, 0, 0.2388], ["Se", "18h", 0.163, 0.837, 0.5719]], "relaxed_in": "r²SCAN+rVV10", "starting_structure": "a calculated one from the Alexandria database"}, "values": {"band_gap_eV": 0.0}, "ground_state": {"method": "r²SCAN+rVV10", "program": "dft", "energy_above_hull_meV_per_atom": 16, "band_gap_eV": 0.0, "band_gap_with_spin_orbit_eV": 0.0, "magnetic_order": "ferromagnetic", "kind_of_order_is_decided_in_this_method": false}, "notes_on_the_results": {"notes": ["It isn't counted as a half-metal in HSE06: the minority spin has a gap of 2.97 eV, but the Fermi level lies at or beyond its upper edge.", "The remaining notes are on the crystal's structure and ground state.", "The magnetic order is undecided, since the lowest states are too close to rank with confidence.", "The ground state's Fermi level lies about 0.3 eV above a gap of about 0.5 eV, with 1 electron between them for every 16 atoms."]}, "run_times": {"this_property": ["HSE06 single point with band energies (16 atoms, 3×3×3 k-mesh, bands at 8 k-points, spin-polarised): 11 min on 16 vCPUs (Intel Xeon).", "HSE06 single point with band energies (16 atoms, 3×3×3 k-mesh, bands at 8 k-points, spin-polarised): 5.7 min on 32 vCPUs (Intel Xeon).", "PBEsol+U single point, 2 runs (16 atoms, 9 k-points, spin-polarised): 32 s to 6.5 min each on 4 vCPUs (Intel Xeon).", "PBEsol+U search for the lowest filling of the orbitals (16 atoms, 9 k-points, spin-polarised, light settings): 83 s on 4 vCPUs (Intel Xeon).", "Together these used 6.6 vCPU-hours."]}}